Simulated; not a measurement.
{"formula": "BaSn3O4", "space_group": "P-62c", "property": "piezoelectric response", "method": {"name": "r²SCAN, from the Berry phases and stresses of strained cells, the Born charges and the vibrations at Γ, at 0 K", "program": "dft", "known_error": "In our tests of r²SCAN on three crystals like wurtzite, d₃₃ was 2 to 20% from the measured one, and a soft crystal's coefficients, or those whose electrons' and atoms' parts largely cancel, can be much further off."}, "notes": ["The coefficients are the independent ones of one domain, in Voigt's notation, with x along a and y in the plane of a and b. e is for a held strain, and d for a free crystal.", "The values leave out spin–orbit coupling.", "The remaining notes are on the crystal's structure and ground state.", "The gap in r²SCAN is typically 20 to 30% too narrow, by our tests."], "values": {"largest_longitudinal_e_C_per_m2": 0.16, "largest_longitudinal_d_pC_per_N": 7.6, "largest_shear_d_pC_per_N": 15.2, "size_of_hydrostatic_d_pC_per_N": 0.0, "largest_longitudinal_g_mV_m_per_N": 70.4, "largest_thickness_coupling_k2_percent": 0.5, "largest_shear_thickness_coupling_k2_percent": 2.3, "largest_clamped_film_e31f_C_per_m2": 0.26, "largest_harvesting_figure_GPa": 0.6, "e_C_per_m2": {"e11": -0.16}, "d_pC_per_N": {"d11": -7.6}, "elastic_constants_GPa": {"C11": 52.3, "C12": 30.9, "C13": 19.8, "C33": 135, "C44": 33.9}}, "structure": {"cell": {"a": 7.706, "c": 6.069}, "sites": [["Ba", "2c", "1/3", "2/3", 0.25], ["Sn", "6h", 0.3464, 0.162, 0.25], ["O", "2d", "2/3", "1/3", 0.25], ["O", "6g", 0.3832, 0, 0]], "relaxed_in": "r²SCAN", "starting_structure": "a calculated one, made by putting other elements into a structure from the Materials Project or the Crystallography Open Database and relaxing it with the learned potential PET-OMat"}, "ground_state": {"method": "r²SCAN", "program": "dft", "energy_above_hull_meV_per_atom": 33, "magnetic_order": "none"}, "notes_on_the_results": {"notes": ["The longitudinal e is largest in size along a, at −0.16 C/m². Of that, +0.11 comes from the electrons with the atoms held, and −0.27 from the atoms' shifts, to which the vibration at 447 cm⁻¹ (93% O, by kinetic energy) gives −0.23.", "A plate's most nearly longitudinal thickness vibration has a coupling k² of up to 0.5%, with the plate's normal along a. Along it, the static permittivity with the cell held is 11.9, and the stiffness against stretching is 52 GPa. A shear thickness vibration's k² is up to 2.3%, with the normal along the lattice's [1 −1 0]. Its motion is along (x, y, z) = (0.50, 0.87, 0.00), with an e of 0.16 C/m² in size and a stiffness at zero field of 10.7 GPa. The static permittivity along that normal is 11.9.", "In a film that its substrate holds in the plane, the transverse coefficient e₃₁,f, which is the charge on its faces for a stretch in the plane, is up to 0.26 C/m² in size, with the film's normal along a. With that normal, e₃₁,f is +0.26 C/m² for a stretch along (x, y, z) = (0.00, 1.00, 0.00), against +0.06 for one across that. Of the +0.26, −0.17 comes from the electrons with the atoms held, and +0.43 from the atoms' shifts, to which the vibration at 447 cm⁻¹ (93% O, by kinetic energy) gives +0.37. The harvesting figure e₃₁,f²/ε is up to 0.6 GPa, with the normal along a, where the film's relative permittivity is 11.9.", "In size, the largest longitudinal d is 7.6 pC/N, along a. The largest voltage coefficient g of a plate with electrodes on its faces, which is d over the free crystal's permittivity, both along its normal, is 70.4 mV m/N, along a. The largest shear coefficient of any cut is 15.2 pC/N in size, with the field along the lattice's [1 −1 0], and the shear in a plane that contains the field. The crystal isn't polar, so an equal pressure on all sides gives no polarisation."]}, "run_times": {"this_property": ["r²SCAN DFPT Γ-point phonons, permittivity and Born charges with their ground state (16 atoms, 80 k-points, further k-points of its own for the field's response): 66 s on 16 vCPUs (AMD EPYC).", "r²SCAN single point with Berry-phase polarisation, 5 runs (16 atoms, 4×4×4 k-mesh): 39 to 73 s each on 4 vCPUs (AMD EPYC), summing to 4.5 min.", "Together these used 36 vCPU-minutes."]}}